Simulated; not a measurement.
{"formula": "Li2HgPdF8", "space_group": "Cmmm", "property": "relaxed structure and formation energy", "method": {"name": "r²SCAN", "program": "dft", "known_error": "On oxides and halides in our tests, it missed measured formation enthalpies by 0.07 eV per atom and volumes by 1% on average. Its competing phases and elements may have used any of our builds. Put on one zero, their energies agreed within 0.13 meV per atom in nine of ten, but about one magnetic run in fifty ended in another state."}, "notes": ["A learned potential took the relaxation's first steps, and DFT finished it. No distortion of lower symmetry was looked for, except any that an order of spins or orbitals brings, so the crystal may be unstable against one.", "The values with spin–orbit coupling rest on a further run, with no atom moved. All the others leave it out.", "The hull is built from a list of measured and predicted phases of these elements, in the same method. Most of those were relaxed by a learned potential and then loosely by DFT, which in a few left the potential's cell as it was.", "In our tests the cohesive energies of 22 transition metals missed by 0.4 eV per atom on average, and a compound carries its elements' errors in proportion.", "A label such as F1 counts that element's sites, in the structure's order.", "The formation energy is relative to bcc Li, solid Hg, fcc Pd (ferromagnetic in r²SCAN, unlike the real metal; the moments lower that metal by about 10 meV per Pd atom) and F₂ molecules.", "Our list of phases has no other structure of this formula, so none was compared.", "In our tests on compounds of Rh, Ir, Pd, Pt or Au with oxygen or a halogen, the gap in r²SCAN was typically 30 to 50% narrower than HSE06's, which may itself be too wide."], "structure": {"cell": {"a": 6.559, "b": 6.568, "c": 6.912}, "sites": [["Li", "4k", 0, 0, 0.2499], ["Hg", "2b", 0.5, 0, 0], ["Pd", "2c", 0.5, 0, 0.5], ["F", "4g", 0.1851, 0, 0], ["F", "4h", 0.2082, 0, 0.5], ["F", "8n", 0, 0.2975, 0.2998]], "relaxed_in": "r²SCAN", "before_relaxation": {"source": "a calculated one from the Alexandria database", "space_group": "Cmmm", "cell": {"a": 6.68, "b": 6.771, "c": 6.997}, "sites": [["Li", "4k", 0, 0, 0.2488], ["Hg", "2b", 0.5, 0, 0], ["Pd", "2c", 0.5, 0, 0.5], ["F", "4g", 0.1842, 0, 0], ["F", "4h", 0.2078, 0, 0.5], ["F", "8n", 0, 0.2995, 0.2987]]}}, "values": {"formation_energy_eV_per_atom": -2.076, "energy_above_hull_meV_per_atom": 49, "cohesive_energy_eV_per_atom": 3.3, "band_gap_eV": 1.77, "gap_is_direct": false, "least_direct_gap_eV": 1.91, "density_g_per_cm3": 5.27, "volume_Å3_per_atom": 12.41, "magnetic_order": "none", "formation_energy_with_spin_orbit_eV_per_atom": -2.074, "band_gap_with_spin_orbit_eV": 1.71, "least_direct_gap_with_spin_orbit_eV": 1.85, "dimensions_of_bonding": 3, "is_polar": false, "nearest_neighbours_Å": {"Pd–F": 1.91, "Li–F": 1.98, "Hg–F": 2.07}, "neighbours": {"Li": "6 F (2 at 1.98, 2 at 2.11 and 2 at 2.20 Å) [LiF₆ octahedron, uneven bonds, angles 70 to 107°]", "Hg": "6 F (2 at 2.07 and 4 at 2.46 Å, the nearest two 180° apart)", "Pd": "6 F (2 at 1.91 and 4 at 1.92 Å) [PdF₆ octahedron]", "F1": "1 Hg at 2.07 Å and 2 Li at 2.11 Å", "F2": "1 Pd at 1.91 Å and 2 Li at 2.20 Å", "F3": "1 Pd at 1.92 Å, 1 Li at 1.98 Å and 1 Hg at 2.46 Å"}, "shortest_distances_of_other_pairs_Å": {"Li–Li": 3.45, "Hg–Pd": 3.46, "Li–Hg": 3.71, "Li–Pd": 3.71}, "lowest_mixture_of_other_formulas": [{"formula": "Li2PdF6", "space_group": "P4_2/mnm", "share_of_atoms": 0.75, "formation_energy_eV_per_atom": -2.296, "structure_is_from": "the Materials Project"}, {"formula": "HgF2", "space_group": "Fm-3m", "share_of_atoms": 0.25, "formation_energy_eV_per_atom": -1.614, "structure_is_from": "the Materials Project"}], "energy_above_that_mixture_meV_per_atom": 49}, "notes_on_the_results": {"notes": ["Through its 6 F, Li shares edges with 2 Li, and corners with 4 Hg and 4 Pd. Through its 6 F, Hg shares edges with 2 Pd, and corners with 8 Li. Through its 6 F, Pd shares edges with 2 Hg, and corners with 8 Li.", "No moments survive from a start with parallel spins.", "The band gap is indirect, from the zone-boundary point k = (0.5, 0.5, 0) to the zone-boundary point k = (0, 0, 0.5). The least direct gap lies at a point near k = (0.49, 0.14, 0). Here k is in the reciprocal axes of the conventional cell."]}, "run_times": {"relaxation_and_ground_state": ["The learned potential PET-MAD, first guess at the structure, which DFT may not use (12 atoms): 10 s on 4 vCPUs (Intel Xeon).", "r²SCAN single point, 3 runs (12 atoms): from 4 s (36 k-points) to 12 s (256 k-points) on 4 vCPUs (Intel Xeon), summing to 22 s.", "r²SCAN relaxation (12 atoms, 72 k-points, 7 steps): 14 s on 4 vCPUs (Intel Xeon).", "r²SCAN single point with band energies, 3 runs (12 atoms, 72 k-points): from 5 s (bands at 20 k-points) to 10 s (bands at 101 k-points) on 4 vCPUs (Intel Xeon), summing to 22 s.", "r²SCAN+SOC single point with band energies (12 atoms, 36 k-points, bands at 13 k-points): 6 s on 16 vCPUs (Intel Xeon).", "Together these used 6.1 vCPU-minutes."]}}